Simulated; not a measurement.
{"formula": "Cu6TaVTe8", "space_group": "P-4m2", "property": "refractive index and optical absorption", "method": {"name": "r²SCAN+rVV10 by independent particles, moved to HSE06's gap, without excitons, local fields, phonons or spin–orbit coupling", "program": "dft", "known_error": "In our tests on 54 crystals with direct gaps over 1.2 eV, it missed the refractive index measured below the gap by 3% on average, while Abbe numbers were about a quarter too high, and absorption near the edge was often only half the measured."}, "notes": ["If p, d or f levels of Te form a band edge, spin–orbit coupling mixes them, which can brighten a weak or forbidden transition, though not one that parity forbids.", "The onsets share the error of HSE06's gap. In our tests on nine compounds of Cu with an early transition metal, HSE06 was usually too wide, by 0.3 eV on average, and in two such oxides of Ag it was within 0.25.", "The remaining notes are on the crystal's structure and ground state.", "r²SCAN+rVV10 puts Cu's and Ag's filled d levels too high, so such a compound's gap is typically 0.6 to 1.1 eV too narrow, and can close."], "caution": "Some of these results are doubtful; see the notes after them.", "values": {"refractive_index_at_long_wavelengths": 3.17, "electronic_permittivity": 10.0, "refractive_index_at_589_nm": 4.34, "refractive_index_at_589_nm_by_polarisation": {"across c": 4.37, "along c": 4.28}, "birefringence_at_long_wavelengths": 0.001, "birefringence_at_589_nm": 0.084, "abbe_number": null, "onset_of_direct_absorption_at_1_per_μm_eV": 1.87, "onset_above_band_gap_eV": 0.48, "onset_of_direct_absorption_at_10_per_μm_eV": 2.03, "direct_absorption_at_589_nm_per_μm": 16, "efficiency_of_an_ideal_solar_cell_0.5_μm_thick_by_direct_absorption_percent": 18.7}, "structure": {"cell": {"a": 8.306, "c": 5.872}, "sites": [["Cu", "1a", 0, 0, 0], ["Cu", "1b", 0.5, 0.5, 0], ["Cu", "4i", 0.2504, 0.2504, 0.5], ["Ta", "1c", 0.5, 0.5, 0.5], ["V", "1d", 0, 0, 0.5], ["Te", "4j", 0.2516, 0, 0.2486], ["Te", "4k", 0.239, 0.5, 0.2387]], "relaxed_in": "r²SCAN+rVV10", "starting_structure": "a guess, made by putting other elements into another crystal's structure, and relaxing or resizing it with learned potentials"}, "ground_state": {"method": "r²SCAN+rVV10", "program": "dft", "energy_above_hull_meV_per_atom": 0, "magnetic_order": "none"}, "notes_on_the_results": {"notes": ["Every transition is moved up by 0.54 eV, which makes the least direct gap 1.49 eV, as in HSE06. The band gap in HSE06 is 1.39 eV, and without phonons nothing is absorbed between the two. The calculated cell is nearly 8 copies of a smaller one, whose bands it folds together, so the least direct gap here may be an indirect gap of that smaller cell.", "The transition across r²SCAN+rVV10's least direct gap, at Z in this cell's folded zone, is forbidden or nearly so: its Kane energy 2|p|²/m is under 0.01 eV. The first transition at that point whose mean Kane energy is 1 eV or more lies 0.94 eV higher.", "Direct absorption that is under 1 per μm, but can still matter in a thick piece, begins at the least direct gap of 1.49 eV.", "The polarisations' onsets lie close together: their spread, from where one reaches 1 per μm to where all do, is 0.04 eV.", "Up to 8 eV, the mean ε₂, smoothed by 0.1 eV, has peaks of 11 at 2.6 eV, 12 at 3.5 eV, 9.1 at 5.5 eV and 7.9 at 7.2 eV.", "Light of 589 nm lies above the direct gap, so the index there is the real part of a complex one, which we haven't tested and which can change fast with the wavelength. The mean index doesn't rise from 656 nm to 486, where it is 4.08 and 3.73, so it has no Abbe number.", "Sunlight (AM1.5G) offers 33.2 mA/cm² above the band gap of 1.39 eV, of which a film 500 nm thick on a mirror, with no reflection at its front, absorbs 18.8 by direct transitions. With only the radiative loss of a perfect absorber with that gap, a film's efficiency would be 18.7%.", "Spin–orbit coupling, which is left out, narrows the band gap by 0.12 eV, and may move the onsets by as much."]}, "run_times": {"this_property": ["HSE06 single point with band energies (16 atoms, 54 k-points, bands at 7 k-points): 65 s on 16 vCPUs (AMD EPYC).", "r²SCAN+rVV10 single point with independent-particle optics (16 atoms, 72 k-points, 36-point k-mesh for the optics, 218 bands, k·p interpolation between the k-points): 2.4 min on 4 vCPUs (AMD EPYC).", "r²SCAN+rVV10 single point with independent-particle optics (16 atoms, 72 k-points, 1 k-point for the optics, 35 empty bands): 99 s on 4 vCPUs (AMD EPYC).", "Together these used 33 vCPU-minutes."]}}